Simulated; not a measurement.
{"formula": "IrSbAs", "space_group": "P2_1/c", "property": "band gap under pressure", "method": {"name": "r²SCAN, from cells of slightly less and more volume with the shape and atoms relaxed, at 0 K", "program": "dft", "known_error": "In our tests of r²SCAN on nine mostly stiff crystals without moments, the gap's dE/d ln V was on average 1.0 eV from the measured one and its dE/dP 7 meV per GPa, though a soft crystal's error per GPa can be many times that."}, "notes": ["The slopes leave out spin–orbit coupling, which can change them."], "caution": "The crystal's structure or ground state is in some doubt; see the notes after the results.", "values": {"gap_slope_with_pressure_meV_per_GPa": 23.6, "gap_slope_with_log_volume_eV": -3.51, "least_direct_gap_slope_with_log_volume_eV": -3.76, "hydrostatic_bulk_modulus_GPa": 149}, "structure": {"cell": {"a": 6.383, "b": 6.344, "c": 6.442, "beta": 113.64}, "sites": [["Ir", "4e", 0.2153, 0.008, 0.204], ["Sb", "4e", 0.3459, 0.6276, 0.1301], ["As", "4e", 0.1524, 0.136, 0.8226]], "relaxed_in": "r²SCAN", "starting_structure": "a calculated one from the Alexandria database"}, "ground_state": {"method": "r²SCAN", "program": "dft", "energy_above_hull_meV_per_atom": 0, "band_gap_eV": 0.96, "band_gap_with_spin_orbit_eV": 0.91, "magnetic_order": "none"}, "notes_on_the_results": {"notes": ["With 2% less and more volume (steps of 0.02 in ln V), and the shape and atoms relaxed, the pressure changes by +3.12 and −2.83 GPa, which is a bulk modulus of 149 GPa. Each 1% of volume changes a by 0.35%, b by 0.29% and c by 0.32%, and the angles too.", "The r²SCAN gap changes by +71 meV when squeezed and by −69 meV when stretched, so dE/d ln V is −3.51 eV and dE/dP is 23.6 meV per GPa.", "The least direct gap changes by +77 meV when squeezed and by −74 meV when stretched, so its dE/d ln V is −3.76 eV and its dE/dP is 25.3 meV per GPa.", "The remaining notes are on the crystal's structure and ground state.", "Without spin–orbit coupling, a narrow gap in r²SCAN of a compound of Sb, Te, Hg or Tl can be too wide as well as too narrow."]}, "run_times": {"this_property": ["r²SCAN relaxation in a fixed cell, 7 runs (12 atoms, 180 k-points): from 10 s (1 step) to 25 s (5 steps) on 16 vCPUs (AMD EPYC), summing to 2.1 min.", "r²SCAN single point with band energies (12 atoms, 40 k-points, bands at 61 k-points): 25 s on 4 vCPUs (AMD EPYC).", "r²SCAN single point with band energies, 2 runs (12 atoms, 96 k-points, bands at 61 k-points): 13 s each on 16 vCPUs (AMD EPYC).", "Together these used 43 vCPU-minutes."]}}